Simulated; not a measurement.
{"formula": "Rb2Na2CmO4", "space_group": "C2/m", "property": "orbital make-up of the electronic states", "method": {"name": "r²SCAN, with Löwdin's projections of the states", "program": "our DFT code", "known_error": "In our tests on 61 crystals, our DFT code and VASP agreed within 0.05 eV on a centre and 1 point on a share nine times in ten, but another choice of orbitals often changes a share by 10 to 60% of itself, and typically moves a centre by 0.1 eV, or by 0.3 for an early metal's d and 0.7 for a metal's p."}, "notes": ["Our DFT code projects the states on free atoms' orbitals, made orthogonal by Löwdin's method, and our own script averages over energy, so counts and shares are approximate.", "A shell's centre is the mean energy of the middle 80% of its filled states, over all its element's atoms, and its marks are the means around their 10% and 90% points. Its count includes its share of the bonds, so a formally empty shell has one too.", "What a shell has below the lowest energy that is counted, as in the 2s bands of N, O and F, is left out, so its count can be short.", "Energies are from the valence-band top, and states are counted down to −12 eV, or −17 for Rb 4p. A shell may have gaps between its marks, so its centre is a mean and needn't be a level. Weight in a distant band can pull a mark far out, and the centre too.", "In reality the 5f states of Cm are much changed by spin–orbit coupling and by correlation, which are left out, so their figures are only a rough guide.", "The shares of the highest filled and the lowest empty state are means over any states that are degenerate with them. Those within 0.3 eV can differ, since a flatter band nearby can outweigh that state.", "The rest of the states lies in shells that aren't named, such as most elements' outer s, or in no orbital, as between the atoms. Most metals' empty p shells aren't projected on, so their neighbours' counts and shares take in part of that weight.", "The d shell of Cm is wide enough to take in part of the neighbours' states, so its weight in the filled states can be too high.", "These states are calculated without spin–orbit coupling, which would split Rb 4p.", "The remaining notes are on the crystal's structure and ground state.", "Nearly all the compounds of Cm from which the hull is built are copies of like elements' compounds, so a missing competing phase is likelier than usual.", "A partly filled 5f shell has several states in r²SCAN, and a calculation can end in one that is up to 0.1 eV per atom above the lowest, with another gap and another ranking of the magnetic orders.", "The ground state's moments on curium are the spins alone, without the orbital moments that spin–orbit coupling brings. The real moments on curium, and their order, may be quite different, or they may vanish.", "r²SCAN puts the filled 5f levels of curium too high and the empty ones too low, so the real gap may be much wider than r²SCAN's, as it was by 1.5 to 2 eV in our tests of three dioxides.", "r²SCAN can choose the wrong magnetic order, or give one to a crystal that really has none."], "values": {"filled_shells": {"Rb 4p": {"electrons_per_atom": 5.9, "centre_eV": -11.01, "lower_mark_eV": -11.5, "upper_mark_eV": -10.8}, "Cm 6d": {"electrons_per_atom": 1.4, "centre_eV": -2.57, "lower_mark_eV": -3.6, "upper_mark_eV": -1.6}, "Cm 5f": {"electrons_per_atom": 6.9, "centre_eV": -1.84, "lower_mark_eV": -3.0, "upper_mark_eV": -0.5}, "O 2p": {"electrons_per_atom": 5.1, "centre_eV": -1.98, "lower_mark_eV": -3.2, "upper_mark_eV": -0.8}}, "shares_within_0.3_eV_of_the_valence_band_top_percent": {"O 2p": 58, "Cm 5f": 36, "the rest": 6}, "shares_within_0.3_eV_of_the_conduction_band_bottom_percent": {"O 2p": 46, "Cm 5f": 44, "the rest": 11}, "shares_of_the_highest_filled_state_percent": {"O 2p": 61, "Cm 5f": 34, "the rest": 5}, "shares_of_the_lowest_empty_state_percent": {"Cm 5f": 44, "O 2p": 41, "the rest": 15}}, "structure": {"cell": {"a": 13.098, "b": 3.689, "c": 8.985, "beta": 129.92}, "sites": [["Rb", "4i", 0.1717, 0, 0.7798], ["Na", "4i", 0.3553, 0, 0.6191], ["Cm", "2a", 0, 0, 0], ["O", "4i", 0.1905, 0, 0.2839], ["O", "4i", 0.4372, 0, 0.0971]], "relaxed_in": "r²SCAN", "starting_structure": "a guess, made by putting other elements into another crystal's structure, with its cell estimated from like compounds, by learned potentials and a fit to DFT's volumes"}, "ground_state": {"method": "r²SCAN", "program": "our DFT code", "energy_above_hull_meV_per_atom": 4, "magnetic_order": "antiferromagnetic"}, "notes_on_the_results": {"notes": ["The highest energy at which Rb 4p holds most of the states is −10.57 eV, and the next band begins 6.85 eV above that."]}, "run_times": {"this_property": ["Our DFT code, r²SCAN single point with density of states (18 atoms, 5×5×5 k-mesh, 576-point k-mesh for the density of states, spin-polarised): 2.3 min on 16 vCPUs (Intel Xeon)."]}}